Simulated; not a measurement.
{"formula": "K2PdTe2", "space_group": "Immm", "property": "spin–orbit splittings at the band edges", "method": {"name": "r²SCAN with spin–orbit coupling", "program": "dft", "known_error": "In our tests on 11 semiconductors with no atom heavier than tellurium, r²SCAN's split-off energies were typically 5% under the measured ones (in Carrier and Wei, arXiv:cond-mat/0403409), while its gaps are usually too narrow, and its spin splittings have had only one test against measurement (Sakano et al., arXiv:1205.3005)."}, "notes": ["The bands, and so the gap, were made self-consistent with spin–orbit coupling, with no atom moved.", "The crystal has an inversion, which with time reversal keeps every level twofold, so no band's spins are split.", "Coordinates of k are in the reciprocal axes of the conventional cell.", "The remaining notes are on the crystal's structure and ground state.", "Without spin–orbit coupling, a narrow gap in r²SCAN+rVV10 of a compound of Sb, Te, Hg or Tl can be too wide as well as too narrow.", "With spin–orbit coupling a gap in r²SCAN+rVV10 is usually too narrow, so it needn't be nearer the real one than the gap without."], "caution": "The crystal's structure or ground state is in some doubt; see the notes after the results.", "structure": {"cell": {"a": 3.995, "b": 7.862, "c": 10.16}, "sites": [["K", "4i", 0, 0, 0.2986], ["Pd", "2b", 0, 0.5, 0.5], ["Te", "4g", 0, 0.2231, 0]], "relaxed_in": "r²SCAN+rVV10", "starting_structure": "a calculated one from the Materials Project"}, "values": {"r²SCAN_gap_without_the_coupling_eV": 0.64, "r²SCAN_gap_with_the_coupling_eV": 0.53, "valence_top_at": "Γ", "conduction_bottom_at": "near k = (0.26, 0.5, 0.01)", "valence_spin_splitting_meV": 0, "valence_spin_splitting_coefficient_α_eV_Å": 0, "conduction_spin_splitting_meV": 0, "conduction_spin_splitting_coefficient_α_eV_Å": 0}, "ground_state": {"method": "r²SCAN+rVV10", "program": "dft", "energy_above_hull_meV_per_atom": 0, "magnetic_order": "none"}, "notes_on_the_results": {"notes": ["Without the coupling, neither edge is a threefold level that lies clear of the other bands, so no split-off energy is given.", "The remaining notes are on the crystal's structure and ground state.", "Learned potentials relaxed some other structures of this formula and put them higher, and DFT didn't calculate them, so one may still be lower."]}, "run_times": {"this_property": ["r²SCAN single point, 2 runs (5 atoms): 8 s (72 k-points) and 11 s (288 k-points) on 4 vCPUs (Intel Xeon).", "r²SCAN single point with band energies, 3 runs (5 atoms, 135 k-points): from 8 s (bands at 10 k-points) to 20 s (bands at 162 k-points) on 4 vCPUs (Intel Xeon), summing to 37 s.", "r²SCAN+SOC single point with band energies (5 atoms, 135 k-points, with a search for the band edges over many further k-points): 8 s on 16 vCPUs (Intel Xeon).", "Together these used 5.9 vCPU-minutes."]}}